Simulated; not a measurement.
{"formula": "AgSbF6", "space_group": "Fm-3m", "property": "orbital make-up of the electronic states", "method": {"name": "r²SCAN, with Löwdin's projections of the states", "program": "our DFT code", "known_error": "In our tests on 61 crystals, our DFT code and VASP agreed within 0.05 eV on a centre and 1 point on a share nine times in ten, but another choice of orbitals often changes a share by 10 to 60% of itself, and typically moves a centre by 0.1 eV, or by 0.3 for an early metal's d and 0.7 for a metal's p."}, "notes": ["Our DFT code projects the states on free atoms' orbitals, made orthogonal by Löwdin's method, and our own script averages over energy, so counts and shares are approximate.", "A shell's centre is the mean energy of the middle 80% of its filled states, over all its element's atoms, and its marks are the means around their 10% and 90% points. Its count includes its share of the bonds, so a formally empty shell has one too.", "What a shell has below the lowest energy that is counted, as in the 2s bands of N, O and F, is left out, so its count can be short.", "Energies are from the valence-band top, and states are counted down to −12 eV, or −17 for Sb 5s. A shell may have gaps between its marks, so its centre is a mean and needn't be a level. Weight in a distant band can pull a mark far out, and the centre too.", "The shares of the highest filled and the lowest empty state are means over any states that are degenerate with them. Those within 0.3 eV can differ, since a flatter band nearby can outweigh that state.", "These states are calculated without spin–orbit coupling, which would split Sb 5p.", "The remaining notes are on the crystal's structure and ground state.", "r²SCAN puts Cu's and Ag's filled d levels too high, so such a compound's gap is typically 1 to 2 eV too narrow, and can close."], "caution": "Some of these results are doubtful; see the notes after them.", "values": {"filled_shells": {"Ag 4d": {"electrons_per_atom": 9.9, "centre_eV": -0.55, "lower_mark_eV": -1.5, "upper_mark_eV": -0.1}, "Sb 5s": {"electrons_per_atom": 0.6, "centre_eV": -9.61, "lower_mark_eV": -9.7, "upper_mark_eV": -7.4}, "Sb 5p": {"electrons_per_atom": 0.8, "centre_eV": -6.39, "lower_mark_eV": -6.7, "upper_mark_eV": -4.3}, "F 2p": {"electrons_per_atom": 5.6, "centre_eV": -4.29, "lower_mark_eV": -6.8, "upper_mark_eV": -3.2}}, "shares_within_0.3_eV_of_the_valence_band_top_percent": {"Ag 4d": 89, "F 2p": 9, "the rest": 2}, "shares_within_0.3_eV_of_the_conduction_band_bottom_percent": {"Sb 5s": 33, "F 2p": 16, "the rest": 50}, "shares_of_the_highest_filled_state_percent": {"Ag 4d": 87, "F 2p": 12, "the rest": 1}, "shares_of_the_lowest_empty_state_percent": {"Sb 5s": 32, "F 2p": 14, "the rest": 54}}, "structure": {"cell": {"a": 8.64}, "sites": [["Ag", "4a", 0, 0, 0], ["Sb", "4b", 0.5, 0.5, 0.5], ["F", "24e", 0.2802, 0, 0]], "relaxed_in": "r²SCAN", "starting_structure": "a calculated one from the Open Quantum Materials Database"}, "ground_state": {"method": "r²SCAN", "program": "our DFT code", "energy_above_hull_meV_per_atom": 19, "magnetic_order": "none"}, "notes_on_the_results": {"notes": ["The rest of the states lies in shells that aren't named, such as most elements' outer s, or in no orbital, as between the atoms. At the conduction-band bottom it is so large that the named shells are a poor description. Most metals' empty p shells aren't projected on, so their neighbours' counts and shares take in part of that weight.", "The remaining notes are on the crystal's structure and ground state.", "The crystal lies 19 meV per atom above another structure of this formula, a measured one (COD 1509330) in space group Ia-3."]}, "run_times": {"this_property": ["Our DFT code, r²SCAN single point with density of states (8 atoms, 5×5×5 k-mesh, 11×11×11 k-mesh for the density of states): 9 s on 4 vCPUs (AMD EPYC)."]}}